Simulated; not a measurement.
{"material": "amorphous Si₇₀W₁₅Zr₁₅ oxide", "family": "optical oxide films and glasses", "design": {"base": "Si", "second": "W", "second_percent": 15, "third": "Zr", "third_percent": 15, "fourth": null, "fourth_percent": 0}, "nominal_atomic_percent": {"O": 68.25, "Si": 22.22, "W": 4.76, "Zr": 4.76}, "method": "One cell of this glass, which learned potentials quenched from the melt and DFT then relaxed. One cell's values scatter about the glass's. Springs kept the hot anions from pairing. So fast a quench leaves more disorder than a real glass has, and the composition may really crystallise or unmix. VASP then calculated the cells in r²SCAN+rVV10 at one k-point, without spin. A cell counts as relaxed if no force is over 0.15 eV/Å. A learned potential proposes how the ions follow a strain or a field, and directions in which it slides are pinned. That can leave one cell's modulus a fifth too high. The moduli are Voigt's averages, an upper bound. Neighbours are counted within 1.32 times the cation's usual distance to its three nearest anions, and their means are over the cations. The mean bond length averages each kind of bond's median. The formation energy is from the elements' crystals and molecules, whose runs had their own cutoff and k-meshes, with no correction. The electrons' responses are plain r²SCAN's. The spectrum is of independent electrons on a finer mesh, with the empty bands raised by HSE06's shift. Tauc's line is fitted where α is 30,000 to 200,000 per cm, and no gap is given where it ends well below the cells' lowest transitions. The index is at 633 nm, from ε∞ in a finite field, with that spectrum's dispersion.", "check_against_measurements": {"summary": "Against measurements on dense films and bulk glasses of oxides and oxynitrides, this method's mean error, and its root-mean-square error in a change, were: density 1% low and 5% (45 cases); Young's modulus 18% low and 21% (29 cases); index 1% high and 3% (34 cases); dielectric constant κ 3% low and 37% (76 cases); Tauc gap 13% low and 23% (31 cases, and 1 with no value). Over amorphous materials of all sorts, they were 1% high and 2% for 50 bond lengths, and 1% high and 13% for 53 coordination numbers. No formation energy or thermal conductivity was compared.", "properties": {"density": {"bar": "met", "least_change_taken_as_resolved": "12%"}, "Young's modulus": {"bar": "missed, with an error in a change of 21% (23% among films), against a bar of 11% and 64% for predicting no change", "least_change_taken_as_resolved": "26%"}, "refractive index": {"bar": "missed, with an error in a change of 4.1% among films, against a bar of 3.5% and 19% for predicting no change", "least_change_taken_as_resolved": "7%"}, "dielectric constant κ": {"bar": "missed, with an error in a change of 37% (45% among films), against a bar of 15% and 90% for predicting no change", "least_change_taken_as_resolved": "57%"}, "Tauc gap": {"bar": "missed, with an error in a change of 23%, against a bar of 9% and 39% for predicting no change", "least_change_taken_as_resolved": "26%"}, "mean bond length": {"bar": "missed, with an error in a change of 2.7% among films, against a bar of 2% and 22% for predicting no change", "least_change_taken_as_resolved": "4%"}, "mean coordination number": {"bar": "missed, with an error in a change of 13% (15% among films), against a bar of 10% and 69% for predicting no change", "least_change_taken_as_resolved": "17%"}}}, "atoms_in_the_cell": {"O": 69, "Si": 22, "W": 5, "Zr": 5}, "density_g_per_cm3": 3.443, "youngs_modulus_gpa": 62.753, "mean_coordination": 4.406, "mean_bond_length_angstrom": 1.754, "formation_energy_ev_per_atom": -2.88, "bulk_modulus_gpa": 35.659, "shear_modulus_gpa": 26.002, "failures": [], "structure_from_the_learned_potential": {"cubic_cell_side_angstrom": 11.548, "positions_angstrom": {"O": [[9.162, 9.815, 0.789], [10.118, 4.949, 6.512], [7.003, 2.289, 11.5], [11.537, 7.82, 3.464], [4.444, 9.954, 0.269], [5.034, 2.967, 1.668], [1.631, 1.819, 10.521], [6.238, 6.226, 4.732], [1.262, 1.55, 4.644], [6.594, 7.353, 0.367], [8.414, 0.537, 10.129], [9.393, 7.363, 11.478], [6.137, 8.734, 2.741], [8.923, 7.52, 2.697], [3.824, 6.138, 7.41], [1.969, 6.007, 10.245], [5.849, 0.472, 9.343], [1.624, 4.267, 3.295], [2.503, 8.335, 6.475], [1.055, 6.41, 7.808], [0.112, 7.883, 9.875], [11.44, 2.887, 8.681], [11.081, 5.423, 9.714], [6.312, 4.796, 0.345], [10.246, 5.595, 3.875], [2.238, 10.428, 1.525], [8.578, 1.406, 4.158], [2.648, 8.221, 3.096], [3.24, 6.316, 4.716], [5.282, 1.904, 7.147], [9.044, 4.336, 8.768], [9.513, 7.695, 5.253], [5.479, 8.782, 5.322], [1.769, 10.599, 4.467], [7.41, 5.221, 6.939], [2.198, 10.666, 10.561], [11.054, 3.398, 4.637], [9.771, 0.076, 7.882], [5.024, 6.253, 2.243], [1.99, 6.076, 1.357], [0.845, 5.787, 5.287], [10.456, 9.243, 7.099], [9.175, 6.971, 7.795], [8.494, 10.577, 3.082], [11.051, 0.52, 10.108], [11.019, 10.997, 2.449], [2.839, 3.559, 6.198], [10.587, 3.061, 10.857], [6.587, 11.344, 0.425], [4.036, 0.918, 11.266], [4.64, 0.434, 2.118], [7.779, 8.97, 6.8], [11.014, 2.594, 2.275], [3.212, 0.782, 6.118], [0.581, 11.412, 6.639], [4.119, 2.211, 3.967], [7.963, 4.121, 4.725], [7.712, 3.433, 2.116], [5.513, 10.408, 7.236], [5.482, 3.877, 5.6], [9.785, 9.827, 9.82], [2.539, 8.211, 11.458], [2.397, 2.013, 2.141], [7.131, 10.98, 5.293], [3.2, 0.56, 8.783], [0.063, 8.854, 0.906], [8.945, 0.806, 1.158], [9.827, 11.016, 5.327], [4.232, 6.217, 11.326]], "Si": [[8.482, 11.389, 4.502], [2.822, 9.731, 0.21], [0.077, 2.018, 10.078], [11.026, 4.931, 5.194], [10.6, 10.825, 6.731], [6.787, 4.942, 5.46], [6.51, 3.388, 1.047], [2.695, 6.598, 0.006], [8.909, 5.379, 7.512], [2.714, 0.629, 10.365], [5.539, 6.18, 0.717], [9.228, 8.222, 6.755], [7.763, 0.875, 0.02], [4.035, 1.913, 2.352], [1.739, 0.235, 5.53], [6.506, 9.684, 6.081], [10.461, 3.986, 9.476], [9.539, 10.993, 1.867], [0.712, 6.447, 9.364], [10.025, 7.23, 3.791], [4.977, 11.429, 0.621], [9.715, 11.398, 9.482]], "W": [[10.489, 8.627, 11.111], [2.46, 6.625, 6.506], [4.168, 2.622, 5.73], [4.847, 0.363, 7.998], [0.953, 2.668, 3.218]], "Zr": [[9.08, 3.153, 3.473], [7.622, 8.486, 1.573], [1.06, 9.665, 2.856], [1.731, 6.499, 3.297], [4.945, 7.501, 3.828]]}}, "structure_relaxed_by_dft": {"cubic_cell_side_angstrom": 11.431, "positions_angstrom": {"O": [[9.154, 9.74, 0.738], [9.975, 4.866, 6.464], [6.872, 2.251, 11.346], [11.391, 7.716, 3.414], [4.432, 9.811, 0.259], [4.933, 2.992, 1.606], [1.568, 1.792, 10.522], [6.202, 6.249, 4.617], [1.262, 1.48, 4.585], [6.587, 7.391, 0.339], [8.294, 0.502, 9.982], [9.419, 7.176, 11.362], [5.968, 8.83, 2.708], [8.757, 7.518, 2.681], [3.81, 6.021, 7.372], [1.975, 5.87, 10.094], [5.754, 0.554, 9.293], [1.651, 4.191, 3.264], [2.49, 8.222, 6.414], [1.015, 6.244, 7.685], [0.171, 7.797, 9.731], [11.284, 2.8, 8.626], [10.946, 5.329, 9.643], [6.322, 4.804, 0.305], [10.086, 5.499, 3.817], [2.268, 10.326, 1.521], [8.512, 1.401, 4.106], [2.642, 8.104, 3.059], [3.221, 6.19, 4.653], [5.27, 1.969, 7.068], [8.882, 4.252, 8.712], [9.383, 7.566, 5.23], [5.395, 8.701, 5.318], [1.819, 10.433, 4.46], [7.288, 5.249, 6.883], [2.184, 10.538, 10.432], [10.961, 3.326, 4.607], [9.66, 0.064, 7.765], [4.998, 6.282, 2.169], [2.01, 5.948, 1.314], [0.816, 5.723, 5.205], [10.414, 9.118, 7.018], [9.113, 6.893, 7.793], [8.43, 10.476, 3.001], [10.915, 0.424, 10.038], [10.971, 10.968, 2.423], [2.717, 3.551, 6.19], [10.396, 2.974, 10.797], [6.566, 11.171, 0.459], [3.997, 0.895, 11.214], [4.661, 0.438, 2.157], [7.712, 8.894, 6.794], [10.872, 2.601, 2.217], [3.234, 0.782, 6.09], [0.625, 11.29, 6.613], [4.05, 2.25, 3.933], [7.825, 4.082, 4.692], [7.602, 3.381, 2.08], [5.457, 10.348, 7.2], [5.332, 3.986, 5.559], [9.625, 9.635, 9.661], [2.518, 8.088, 11.321], [2.356, 1.942, 2.079], [7.079, 10.86, 5.237], [3.137, 0.671, 8.716], [0.129, 8.765, 0.893], [8.882, 0.845, 1.111], [9.787, 10.864, 5.221], [4.251, 6.164, 11.129]], "Si": [[8.421, 11.271, 4.443], [2.806, 9.601, 0.193], [0.025, 1.94, 10.034], [10.888, 4.858, 5.155], [10.534, 10.698, 6.646], [6.684, 4.971, 5.399], [6.418, 3.38, 0.996], [2.704, 6.482, 11.39], [8.783, 5.322, 7.478], [2.674, 0.636, 10.301], [5.546, 6.19, 0.656], [9.149, 8.127, 6.733], [7.681, 0.867, 11.426], [3.989, 1.905, 2.325], [1.776, 0.207, 5.499], [6.439, 9.598, 6.065], [10.298, 3.901, 9.416], [9.503, 10.931, 1.813], [0.702, 6.326, 9.246], [9.869, 7.149, 3.747], [4.949, 11.278, 0.664], [9.586, 11.215, 9.353]], "W": [[10.421, 8.509, 10.986], [2.455, 6.504, 6.439], [4.091, 2.674, 5.697], [4.778, 0.436, 7.919], [0.93, 2.606, 3.17]], "Zr": [[8.976, 3.165, 3.427], [7.485, 8.584, 1.593], [1.066, 9.56, 2.832], [1.706, 6.379, 3.24], [4.837, 7.504, 3.775]]}}, "run_times": ["melt and quench on the learned potential PET-MAD-S 1.6 (with VASP's single points, to correct its pressure), 6 runs (97 to 101 atoms): 7,277 to 13,221 s each on 4 vCPUs (AMD EPYC).", "r²SCAN+rVV10 relaxation in VASP, 6 runs (97 to 101 atoms): 426 to 642 s each on 16 vCPUs (AMD EPYC, Intel Xeon).", "r²SCAN response to a field in VASP, 4 runs (97 to 101 atoms): 2,738 to 3,176 s each on 16 vCPUs (AMD EPYC).", "r²SCAN response to a field in VASP (again, by damped steps, as the Born charges had missed their sum rule) (101 atoms): 2,439 s on 16 vCPUs (AMD EPYC).", "r²SCAN+rVV10 force constants in VASP, 4 runs (97 to 101 atoms): 573 to 925 s each on 16 vCPUs (AMD EPYC).", "r²SCAN+rVV10 elastic constants in VASP, 5 runs (97 to 101 atoms): 970 to 1,426 s each on 16 vCPUs (AMD EPYC).", "HSE06 levels in VASP, 4 runs (97 to 101 atoms): 98 to 277 s each on 16 vCPUs (AMD EPYC, Intel Xeon).", "r²SCAN optical spectrum in VASP, 4 runs (97 to 101 atoms): 560 to 825 s each on 16 vCPUs (AMD EPYC).", "r²SCAN+rVV10 elastic constants in VASP, with no result: 1,270 s on 16 vCPUs (AMD EPYC)."]}